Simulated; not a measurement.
{"formula": "RbBi3O4Cl2", "space_group": "Amm2", "property": "band gap", "method": {"name": "HSE06, without phonons or spin–orbit coupling, but for the values that name the coupling", "program": "dft", "known_error": "In our tests on 56 compounds of Tl, Pb or Bi, HSE06 without spin–orbit coupling missed the measured gap by 0.5 eV on average, and was usually too wide."}, "notes": ["HSE06's band edges were sought on its k-mesh, at points where the ground state's bands lie at or near their edges, and where its own levels pointed to a narrower gap. So a place that symmetry doesn't fix is usually taken from those bands, and is only rough.", "The change that spin–orbit coupling makes to the gap is from HSE06 made self-consistent with it.", "In our tests on 16 gaps under 4 eV, HSE06 with the coupling was 0.2 eV narrower than measured on average, and it can be 1 eV narrower in an ionic crystal.", "Coordinates of k are in the reciprocal axes of the conventional cell."], "values": {"band_gap_eV": 3.56, "gap_type": "indirect", "valence_top_at": "near k = (0.33, 0.33, 1)", "conduction_bottom_at": "Γ", "least_direct_gap_eV": 3.69, "least_direct_gap_at": "Γ", "band_gap_with_spin_orbit_eV": 3.18, "least_direct_gap_with_spin_orbit_eV": 3.39}, "structure": {"cell": {"a": 5.587, "b": 5.567, "c": 13.299}, "sites": [["Rb", "2a", 0, 0, 0], ["Bi", "2a", 0, 0, 0.2743], ["Bi", "2b", 0.5, 0, 0.4384], ["Bi", "2b", 0.5, 0, 0.7716], ["O", "8f", 0.2618, 0.2386, 0.3546], ["Cl", "2a", 0, 0, 0.6397], ["Cl", "2b", 0.5, 0, 0.1258]], "relaxed_in": "r²SCAN", "starting_structure": "a calculated one, made by putting other elements into a structure from the Materials Project or the Crystallography Open Database and relaxing it with the learned potential PET-OMat"}, "ground_state": {"method": "r²SCAN", "program": "dft", "energy_above_hull_meV_per_atom": 17, "band_gap_eV": 2.98, "band_gap_with_spin_orbit_eV": 2.6, "magnetic_order": "none"}, "run_times": {"this_property": ["HSE06 single point with band energies, 2 runs (10 atoms, bands at 1 k-point): 13 s (48 k-points) and 19 s (3×3×3 k-mesh) on 16 vCPUs (Intel Xeon).", "HSE06+SOC single point with band energies (10 atoms, 3×3×3 k-mesh, bands at 1 k-point): 54 s on 16 vCPUs (Intel Xeon).", "Together these used 23 vCPU-minutes."]}}